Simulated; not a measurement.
{"step": "RuO4* → RuO3* + O*", "covered_by": "Si*, 8 in the cell, or 5.9 a nm²", "face": "Ru(10-15)", "about": "Part of a network of reactions for the thermal atomic layer deposition of Ru on itself. The slab was cut from the crystal at rev-vdW-DF2's lattice (a = 2.711, c = 4.276 Å), and is 7.2 Å thick, with its lowest 50% of atoms held. It has narrow (0001) terraces, between steps of both close-packed sorts. In rev-vdW-DF2's tests of this slab with Cl, CO and an adatom, a finer k-mesh than the energies' moved an energy of adsorption by up to 0.01 eV (0.6%), a wider cell (where the site was the same) by 0.01 eV (0.6%), and more held layers by 0.13 eV (7.0%), where the percentages are of those energies' mean size.", "method": "Plane-wave PAW DFT in our DFT code. rev-vdW-DF2 made the structures and vibrations, from starts that learned potentials proposed, and r²SCAN+rVV10, optB88-vdW and RPBE are single points on those structures. optB88-vdW is close kin to rev-vdW-DF2, so their agreement shows little. RPBE has no dispersion, so it binds large fragments too weakly, to the slab and to each other. A star marks what is adsorbed. Energies are electronic, with no zero-point energy unless they say so. PET-MAD ran with D3 dispersion. The slab is Ru80, with its lowest 40 atoms held, in a cell of 1.35 nm² by 22.5 Å, with a dipole correction. Its k-mesh is 2×2 shifted for structures and 3×3 for energies, which are extrapolated from a Gaussian smearing of 0.2 eV. Each energy had a search for lower electronic states. rev-vdW-DF2's also tested for a magnet, and the other methods have spin only where it found one. In a bond or a structure the slab's atoms are marked (s) and the layer's (l), and z is from the slab's highest atom under the layer alone. Atoms count as bonded within 1.22 times the sum of their covalent radii plus 0.1 Å, and hollows of different stacking aren't told apart. Wavenumbers are with the slab held still, so by the reduced mass the stretch of a bond to one of its atoms is too low, by up to about half where that atom is much the lighter. The layer is held still too, so the stretch of a heavy atom's bond to one of its light atoms can be several times too low. The layer serves as the surface. Its atoms stay near their places in the lowest arrangement found in which all touch the slab, and none of the slab's moves by over about 1.8 Å. Each energy is taken against that layer alone. Whatever the equation names is added to the whole layer. Whether such a layer would form, or last at a process's temperature, isn't tested here. Each reactant and product is at its lowest found, in a cell of its own with the whole layer.", "the_layer_alone_in_rev-vdW-DF2": {"copies_by_their_bonds": {"Si to 5 Ru": 8}, "contacts_of_bonding_length_between_copies": {"Si–Si": 8}}, "search": "The learned potential PET-MAD began 18 scans and 40 guesses with the bonds half made, and refined the lowest. DFT tried 2 of its lowest paths, and a lower one may exist. Moves between sites are taken to be faster than the step.", "known_errors": ["Against 15 barriers of small molecules on Ru, Rh, Ir and NiAl, derived from measurements (three are those of functionals that match molecular beams, one of them RPBE), the mean absolute error was 0.41 eV (46% of the mean size) in rev-vdW-DF2, 0.50 (55%) in r²SCAN+rVV10, 0.35 (39%) in optB88-vdW and 0.16 (18%) in RPBE. On average rev-vdW-DF2 put the 7 from the gas 0.56 eV (77%) too low, the 5 splittings on the surface 0.29 eV (31%) too low and the 3 recombinations 0.28 eV (22%) too high. In rev-vdW-DF2, 29 differences between them of over 0.2 eV (0.87 on average) were 58% off, and 86% had the right sign. So rev-vdW-DF2 missed our pass mark (0.2 eV and 25%, with differences under 50% off and 85% right in sign). RPBE met it. Trends between faces are barely tested. No measured case had a halogen, a precursor or a large ligand, or was on Mo or a silicide.", "In all 26 whole reactions that were checked against tabulated enthalpies (of metal halides, carbonyls and RuO₄), all four methods put the way from the gaseous precursor to the film too far uphill, by a mean 1.6 to 1.9 eV a molecule (47% to 57% of the mean size). Their spread doesn't show this error, and how it's shared among the steps is unknown.", "That check is of clean faces. Among spectators only two values were checked, water's binding among O on Ru and CO's barrier to burning among O on Rh (with 0.44 of a layer, against the measured 0.5), and the mean absolute error was 0.18 eV (20% of the mean size) in rev-vdW-DF2, 0.33 (37%) in r²SCAN+rVV10, 0.18 (21%) in optB88-vdW and 0.27 (30%) in RPBE. These are too few for a pass.", "A lower arrangement may exist. A fragment that is no step's reactant has seldom had such a start.", "Of 161 random states and tops on covered faces, a search twice as long from another seed found one lower by over 0.1 eV for 29 (18%), by 1.12 eV at most, and only a higher one for 25. It found one for 1 of the 2 that had none.", "In 14 random cases with no spin in the narrower cells, VASP's r²SCAN+rVV10 gave the saddles' heights over their two ends within 0.008 eV of this program's on average (1.0% of their mean size), and 0.04 eV at worst."], "outcome": "On the lowest proposed path DFT found no saddle, and its start relaxed straight to the products. The top is no stationary point: DFT relaxed it with its reacting coordinates held where PET-MAD's path was highest, and with springs on any other bond within the adsorbate that was about to part.", "top_above_the_reactants_eV": {"covered": {"r²SCAN+rVV10": 0.15, "optB88-vdW": 0.4, "RPBE": 0.48}}, "top_above_the_free_molecule_eV": {"covered": {"r²SCAN+rVV10": -7.41, "optB88-vdW": -6.29, "RPBE": -4.24, "signs": "agree"}, "clean": {"rev-vdW-DF2": -6.46, "r²SCAN+rVV10": -7.26, "optB88-vdW": -6.45, "RPBE": -4.57}}, "rates": {"about": "By transition-state theory, at kT/h over the highest in free energy of the top and the two sides, with no tunnelling, diffusion or count of equivalent paths. Where two fragments meet, a constant is per site, and is to be multiplied by both coverages. The adsorbate's atoms vibrate harmonically on a rigid slab, with imaginary modes and those under 50 cm⁻¹ raised to that, which understates the entropy of what is loosely bound. They leave out the layer's own vibrations and the entropy of its arrangements. The products apart have no energy here, so no rise to them is counted.", "°C": [200, 300, 400], "forward": {"rev-vdW-DF2_zero_point_change_to_the_top_eV": -0.03, "rev-vdW-DF2_prefactor_over_the_top_at_300_°C_per_s": "4.9e+12", "log10_rate_constant_per_s": {"rev-vdW-DF2": [8.3, 9.1, 9.7], "r²SCAN+rVV10": [11.4, 11.7, 11.8], "optB88-vdW": [8.7, 9.5, 10.0], "RPBE": [7.8, 8.7, 9.3], "range": [3.6, 3.0, 2.5], "range_without_RPBE": [3.1, 2.6, 2.1]}}, "from_the_gas": {"about": "Of an ideal gas that is trapped at every collision, and then either leaves or takes this step, on 15 sites a nm².", "collisions_per_site_and_s_at_10_Pa": [6300.0, 5700.0, 5300.0], "log10_chance_per_collision": {"rev-vdW-DF2": [0.0, 0.0, 0.0], "r²SCAN+rVV10": [0.0, 0.0, 0.0], "optB88-vdW": [0.0, 0.0, 0.0], "RPBE": [0.0, 0.0, 0.0], "range": [0.0, 0.0, 0.0], "range_without_RPBE": [0.0, 0.0, 0.0]}}}, "in_rev-vdW-DF2": {"apart": {"RuO4*": "Ru to 3 Ru and 1 Si; O to 1 Ru (×2); O to 1 Si; O to 1 Ru and 1 Si"}, "along_the_path": {"top": {"eV_against_the_top_on_the_structures_mesh": 0.0, "parting_Ru1–O3_Å": 2.38, "bonded": "Ru to 1 Ru and 1 Si; O to 1 Si; O to 1 Ru and 1 Si (×2); O to 2 Ru"}, "after": {"eV_against_the_top_on_the_structures_mesh": -0.97, "parting_Ru1–O3_Å": 3.81, "bonded": "Ru to 3 Ru and 1 Si; O to 1 Si; O to 1 Ru and 1 Si (×2); O to 2 Ru"}}, "at_the_top": {"bonds_to_the_slab_Å": {"Ru1–Ru(s)": [2.43], "Ru1–Si(l)": [2.51], "O2–Si(l)": [1.64], "O3–Si(l)": [1.68], "O3–Ru(s)": [2.22], "O4–Si(l)": [1.7], "O4–Ru(s)": [2.24], "O5–Ru(s)": [2.05, 2.06]}, "own_bonds_Å": {"Ru1–O2": 1.94, "Ru1–O3": 2.38, "Ru1–O4": 2.22, "Ru1–O5": 1.95}, "bader_charge_e": -3.71, "bader_charges_e": {"Ru1": 1.01, "O2": -1.27, "O3": -1.29, "O4": -1.27, "O5": -0.89}, "work_function_eV": {"the_layer_alone": 4.97, "with_it": 5.24}, "moment_of_the_cell_μB": 0.75, "wavenumbers_cm-1": "67i 77 169 180 250 272 303 311 324 431 489 515 545 577 680", "structure_Å": "Ru1 0.00 0.00 1.47; O2 1.81 0.26 2.12; O3 0.18 2.35 1.19; O4 0.67 -2.10 1.20; O5 -1.94 -0.15 1.49; Ru(s) -0.47 0.02 -0.91; Si(l) 2.31 0.33 0.55; Ru(s) -0.83 2.68 -0.77; Si(l) 1.59 2.89 0.43; Ru(s) -0.24 -2.68 -0.76; Si(l) 2.16 -2.35 0.43; Ru(s) -2.50 -1.53 0.09; Ru(s) -2.79 1.08 0.07"}}, "run_times": ["a search for a fragment's layers with the learned potential PET-MAD (112 atoms): 3,566 s on 16 vCPUs (AMD EPYC).", "anneals by molecular dynamics, and relaxations with a learned potential, and not DFT (88 atoms): 108 s on one shared H100.", "relaxations with a learned potential, and not DFT (88 atoms): 2 s on one shared H100.", "rev-vdW-DF2 relaxation of a slab in our DFT code, 3 runs (88 atoms): 86 to 126 s each on 16 vCPUs (AMD EPYC, Intel Xeon).", "rev-vdW-DF2 single point on a slab in our DFT code, with a search for lower electronic states, 4 runs (88 to 93 atoms): 59 to 1,040 s each on 16 vCPUs (AMD EPYC, Intel Xeon).", "a search for a fragment's poses with the learned potential PET-MAD (93 atoms): 1,675 s on 16 vCPUs (Intel Xeon).", "a search for a step's saddles with the learned potential PET-MAD (93 atoms): 586 s on 16 vCPUs (Intel Xeon).", "rev-vdW-DF2 search for a saddle and its ends in our DFT code, with the learned potential PET-MAD choosing the steps (93 atoms): 5,106 s on 16 vCPUs (AMD EPYC).", "r²SCAN+rVV10 single point on a slab in our DFT code, with a search for lower electronic states, 2 runs (88 to 93 atoms): 346 to 6,479 s each on 16 vCPUs (AMD EPYC, Intel Xeon).", "optB88-vdW single point on a slab in our DFT code, with a search for lower electronic states, 2 runs (88 to 93 atoms): 63 to 334 s each on 16 vCPUs (AMD EPYC).", "RPBE single point on a slab in our DFT code, with a search for lower electronic states, 2 runs (88 to 93 atoms): 60 to 292 s each on 16 vCPUs (AMD EPYC).", "rev-vdW-DF2 force constants of an adsorbate by finite differences in our DFT code (93 atoms): 1,128 s on 16 vCPUs (AMD EPYC)."]}